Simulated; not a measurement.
{"formula": "BaCu2GeS4", "space_group": "I-42m", "property": "Bader charges", "method": {"name": "r²SCAN, with Bader's analysis of the density", "program": "our DFT code", "known_error": "In our tests on over 100 crystals, our DFT code's and VASP's mean charges of an element differed by 0.01 e in the median, and by about 0.3 e at most, in perchlorates, where our DFT code's match a calculation with all the electrons."}, "notes": ["A Bader charge is not an oxidation state: in a salt it's usually smaller, and in an alloy it also counts how the atoms share the space.", "Our own script averages the atoms' charges, and gives any maximum of the density on a bond between two like atoms of a non-metal or metalloid to those atoms.", "The remaining notes are on the crystal's structure and ground state.", "r²SCAN puts Cu's and Ag's filled d levels too high, so such a compound's gap is typically 0.6 to 1.1 eV too narrow, and can close."], "structure": {"cell": {"a": 6.348, "c": 8.516}, "sites": [["Ba", "2a", 0, 0, 0], ["Cu", "4d", 0, 0.5, 0.25], ["Ge", "2b", 0, 0, 0.5], ["S", "8i", 0.1953, 0.1953, 0.3389]], "relaxed_in": "r²SCAN", "starting_structure": "a calculated one from the Alexandria database"}, "values": {"mean_charges_e": {"Ba": 1.49, "Cu": 0.51, "Ge": 1.4, "S": -0.98}, "mean_basin_volumes_Å3": {"Ba": 25.1, "Cu": 15.9, "Ge": 12.7, "S": 25.5}}, "ground_state": {"method": "r²SCAN", "program": "our DFT code", "energy_above_hull_meV_per_atom": 63, "magnetic_order": "none"}, "notes_on_the_results": {"notes": ["The remaining notes are on the crystal's structure and ground state.", "The crystal lies 63 meV per atom above another structure of this formula, one from the Materials Project in space group P3_121."]}, "run_times": {"this_property": ["Our DFT code, r²SCAN single point with Bader charges (8 atoms, 6×6×6 k-mesh): 13 s on 4 vCPUs (AMD EPYC)."]}}